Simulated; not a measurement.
{"formula": "Ag2In2SiSe6", "space_group": "Cc", "property": "electric field gradients and quadrupole couplings", "method": {"name": "r²SCAN+rVV10", "program": "dft", "known_error": "In our tests on 74 crystals, 83 quadrupole couplings of various elements lay typically 10% from the measured ones, and within 25% four times in five, though small ones can be far off."}, "notes": ["The gradients are for atoms at rest. Vzz is the tensor's principal value of largest size. A coupling is the size of eQVzz/h, for the isotope's tabulated quadrupole moment Q (Stone, IAEA, INDC(NDS)-0833, 2021). A site's number counts its element's sites in the structure's order.", "Spin–orbit coupling is left out, which can move the gradients at and beside In. In our tests it moved some heavy elements' by next to nothing, and Bi's in Bi₂Se₃ by over half.", "The remaining notes are on the crystal's structure and ground state.", "r²SCAN+rVV10 puts Cu's and Ag's filled d levels too high, so such a compound's gap is typically 0.6 to 1.1 eV too narrow, and can close."], "values": {"sites": {"Ag1": {"Vzz_1e21_V_per_m2": -3.86, "asymmetry": 0.79}, "Ag2": {"Vzz_1e21_V_per_m2": 4.1, "asymmetry": 0.39}, "In1": {"Vzz_1e21_V_per_m2": 5.98, "asymmetry": 0.38, "Vzz_axis": "at 77° to its shortest bond (to Se)", "isotope": "115In", "quadrupole_coupling_size_MHz": 112, "highest_NQR_line_MHz": 18.4}, "In2": {"Vzz_1e21_V_per_m2": 4.62, "asymmetry": 0.52, "Vzz_axis": "at 57° to its shortest bond (to Se)", "isotope": "115In", "quadrupole_coupling_size_MHz": 86.2, "highest_NQR_line_MHz": 14.1}, "Si": {"Vzz_1e21_V_per_m2": -0.51, "asymmetry": 0.67}, "Se1": {"Vzz_1e21_V_per_m2": -19.9, "asymmetry": 0.14}, "Se2": {"Vzz_1e21_V_per_m2": -23.2, "asymmetry": 0.54}, "Se3": {"Vzz_1e21_V_per_m2": -21.8, "asymmetry": 0.59}, "Se4": {"Vzz_1e21_V_per_m2": -20.2, "asymmetry": 0.72}, "Se5": {"Vzz_1e21_V_per_m2": -14.5, "asymmetry": 0.63}, "Se6": {"Vzz_1e21_V_per_m2": -21.4, "asymmetry": 0.77}}}, "structure": {"cell": {"a": 12.702, "b": 7.45, "c": 12.642, "beta": 109.45}, "sites": [["Ag", "4a", 0, 0.0918, 0], ["Ag", "4a", 0.2013, 0.2931, 0.6633], ["In", "4a", 0.0198, 0.4047, 0.3087], ["In", "4a", 0.3376, 0.0598, 0.0079], ["Si", "4a", 0.2723, 0.2356, 0.25], ["Se", "4a", 0.0107, 0.2617, 0.494], ["Se", "4a", 0.1962, 0.0058, 0.8043], ["Se", "4a", 0.1976, 0.2674, 0.0619], ["Se", "4a", 0.2285, 0.4796, 0.335], ["Se", "4a", 0.392, 0.2391, 0.6214], ["Se", "4a", 0.4598, 0.2466, 0.2946]], "relaxed_in": "r²SCAN+rVV10", "starting_structure": "a calculated one from the Materials Project"}, "ground_state": {"method": "r²SCAN+rVV10", "program": "dft", "energy_above_hull_meV_per_atom": 0, "magnetic_order": "none"}, "notes_on_the_results": {"notes": ["By Löwdin's projections, In1's p orbital along the axis of Vzz holds 0.49 electrons, and the two across it 0.53 each on average; In2's p orbital along the axis of Vzz holds 0.49 electrons, and the two across it 0.54 each on average. These counts move charge from anions to cations, so they compare only between sites with like neighbours, and to about 0.03 electron. In our tests an imbalance of under 0.2 electron followed the gradient poorly."]}, "run_times": {"this_property": ["r²SCAN+rVV10 single point with electric field gradients (22 atoms, 75 k-points): 25 s on 16 vCPUs (AMD EPYC).", "r²SCAN+rVV10 single point (22 atoms, 75 k-points): 40 s on 16 vCPUs (AMD EPYC).", "Together these used 17 vCPU-minutes."]}}